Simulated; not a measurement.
{"formula": "Ti2AlC", "space_group": "P6_3/mmc", "property": "dilute substitutional solute", "of": {"solute": "Cu"}, "method": {"name": "r²SCAN supercell, relaxed in a fixed cell and corrected for its strain", "program": "dft", "known_error": "In pure non-magnetic metals, plain r²SCAN missed 22 measured heats of solution by 0.13 eV on average and up to 0.5, 32 changes of volume by 0.6 Å³ and up to 3.8, with transition metals' the worst, and 18 bindings with a vacancy by 0.07 eV and up to 0.2, and all three heats at saturation were 0.3 to 0.7 eV too high; no compound was checked."}, "notes": ["One atom of Cu took the place of one of Al or C or Ti in a supercell of 96 atoms that repeats every 10.6 Å, and the atoms were relaxed in the fixed cell. Each of three unlike sites was calculated."], "values": {"replaces": "Al", "heat_of_solution_from_its_element_eV": 0.69, "chemical_potential_of_the_replaced_atom_for_that_heat_from_its_element_eV": -0.83, "heat_of_solution_at_saturation_eV": 1.04, "change_of_volume_Å3_per_solute_atom": -2.9, "strongest_binding_with_a_neighbouring_vacancy_that_is_not_rare_at_that_chemical_potential_eV": 0.09, "that_vacancy_is_of": "C"}, "structure": {"cell": {"a": 3.055, "c": 13.717}, "sites": [["Ti", "4f", "1/3", "2/3", 0.5834], ["Al", "2c", "1/3", "2/3", 0.25], ["C", "2a", 0, 0, 0]], "relaxed_in": "r²SCAN", "starting_structure": "a calculated one from the Materials Project"}, "ground_state": {"method": "r²SCAN", "program": "dft", "energy_above_hull_meV_per_atom": 0, "magnetic_order": "none"}, "notes_on_the_results": {"notes": ["Its heat of solution on Al is 0.69 eV, counted from fcc Cu (space group Fm-3m). That is for the growth of the host that favours the solute most, with a chemical potential, counted from the element at 0 K, of −0.83 eV for Al, in equilibrium with solid Ti₃C₂ from Alexandria and solid Ti₃AlC from the Materials Project. The heat would be 1.48 eV on C and 2.70 eV on Ti, in the growth that favours each. So those differences needn't be site preferences. The Cu prefers the site of Al to that of C by 0.89 eV where the host is grown poorest in Al, the site of Al to that of C by 0.69 eV where it is poorest in C, and the site of Al to that of C by 0.99 eV where it is poorest in Ti. At saturation the heat on Al is 1.04 eV, with chemical potentials, counted from the elements at 0 K, of −0.30 eV for Cu and −0.78 eV for Al, in equilibrium with solid Ti₃CuAl₂C (structure by analogy) and solid Ti₃C₂ from Alexandria. That heat depends on how stable solid Ti₃CuAl₂C and solid Ti₃C₂ really are, for which only a predicted structure was used. The higher the heat at saturation, the less dissolves.", "With the Cu on Al, relaxing moves the nearest atoms: 6 Ti by 0.01 Å inwards; 6 Al by 0.06 Å inwards. The Cu stays on the site, and as nearest neighbours has 6 Ti at 2.87 Å and 6 Al at 2.99 Å. By the cell's stress and the host's bulk modulus, each atom of Cu would shrink the crystal by 2.9 Å³, or 21% of a mean atom's volume. The Cu has next to no moment.", "On C the Cu would change the volume by +3.5 Å³, ends 3.36 Å off the site, and has 3 Al at 2.24 Å. On Ti it would change the volume by −4.3 Å³, and has 3 C at 2.17 Å.", "Its binding energy with a vacancy of C at 3.86 Å is 0.09 eV, so they attract. There the Cu, which is on Al, moves 0.06 Å towards the empty site. With other neighbours it is 0.27 eV for Ti at 2.89 Å and 0.12 eV for Al at 3.06 Å. Each is counted from the solute and the vacancy in cells of their own, with every cell corrected for its strain. A lone vacancy takes 1.30 eV on C, 2.21 eV on Al and 5.34 eV on Ti, in the growth for which the heat of solution is given. The vacancies' order may differ at other chemical potentials. No other form of a vacancy was sought, such as one in which another element's atom has moved in or two neighbours have bonded, and that can be much cheaper. A kind that takes over 0.3 eV more than the cheapest is rare, and its binding doesn't count.", "No run began with the Cu between the atoms, but from the site of C it moved to such a place. So the figures for that site are really for an interstitial atom together with a vacancy, and an interstitial place may be the cheapest of all. Each cell without a vacancy was relaxed again after the Cu had been pushed 0.3 Å off its place, so that no symmetry could hold it. That lowered the cell's energy by 2.30 eV for the lone Cu on C, and the results above are for that form. The cells with a vacancy kept their starting symmetry. A lower form may still have been missed. Zero-point motion and the entropy of vibrations are left out."]}, "run_times": {"this_property": ["Choice of a supercell: 2 s on 16 vCPUs (Intel Xeon).", "r²SCAN single point, 5 runs: from 13 s (8 atoms, 2,160 k-points) to 11 min (95 atoms, 18 k-points, spin-polarised) on 4 vCPUs, summing to 17 min.", "r²SCAN single point, 21 runs: from 68 s (96 atoms, 18 k-points, spin-polarised) to 24 min (96 atoms, 180 k-points) on 16 vCPUs, summing to 1.8 h.", "r²SCAN relaxation in a fixed cell, 22 runs (18 k-points): from 34 s (96 atoms, 4 steps) to 14 min (96 atoms, 17 steps) on 16 vCPUs, summing to 60 min.", "Together these used 47 vCPU-hours.", "Its runs, timed or not, include those on the perfect crystal, but not any shared ones behind its elements' energies and its competing phases."]}}